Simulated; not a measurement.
{"formula": "C12H18BaN8O10", "space_group": "C2", "property": "phonon spectrum", "method": {"name": "harmonic phonons by finite displacements in r²SCAN+rVV10", "program": "The DFT code for the forces and phonopy 4.13 for the interpolation, with our own scripts for the force constants and sums", "known_error": "In our tests of r²SCAN on insulators without moments, the highest optical frequency at Γ, without any longitudinal shift, was typically 1.3% from the measured one (91 crystals) and the entropy at 298 K 1.2% (62), with nine in ten within about 6 and 4%, but one soft polar mode was 30% too low."}, "notes": ["The force constants are from frozen waves at 6 distinct wavevectors, on a superlattice that is at least 9 Å across.", "The LO–TO splitting is from Born charges and ε∞ found by perturbation theory with r²SCAN.", "The optical frequencies at Γ are without the shift of the longitudinal modes.", "The sums over the modes are given whether or not the crystal survives to each temperature, and leave out anharmonicity and thermal expansion.", "An instability between the calculated wavevectors could be missed, as could a weak one to a uniform strain.", "The Debye temperature is that of a Debye spectrum with the same mean frequency, and can lie far from the usual one, which rests on the sound waves.", "The dispersion's lines are in the reciprocal axes of the conventional cell, and run from Γ up to the wave that doubles the primitive cell. A point with * is interpolated, which is least sure for the lowest branches, and can make a real mode imaginary. At ζ = 0 the longitudinal modes have their shift for that direction. On a superlattice under 10 Å across, a low mode with * can be off by half or more, as one was in our test of HfVGe. Only the lowest and the highest modes are listed, and … stands for the rest.", "Wavevectors q are in the reciprocal axes of the conventional cell.", "The remaining notes are on the crystal's structure and ground state.", "The gap in r²SCAN+rVV10 is typically 20 to 30% too narrow, by our tests."], "caution": "Some of these results are doubtful; see the notes after them.", "structure": {"cell": {"a": 24.65, "b": 4.641, "c": 8.18, "beta": 103.92}, "sites": [["Ba", "2a", 0, 0.0157, 0], ["C", "4c", 0.0459, 0.4013, 0.3202], ["C", "4c", 0.0859, 0.5329, 0.4742], ["C", "4c", 0.1433, 0.579, 0.4379], ["C", "4c", 0.1857, 0.6966, 0.5834], ["C", "4c", 0.2228, 0.9868, 0.7855], ["C", "4c", 0.2387, 0.5977, 0.6521], ["O", "4c", 0.0213, 0.1706, 0.3399], ["O", "4c", 0.0408, 0.5307, 0.1826], ["O", "4c", 0.0831, 0.7609, 0.8668], ["O", "4c", 0.1218, 0.0471, 0.0711], ["O", "4c", 0.1677, 0.6765, 1.0123], ["N", "4c", 0.0897, 0.346, 0.6246], ["N", "4c", 0.1251, 0.8257, 0.9845], ["N", "4c", 0.1764, 0.9416, 0.668], ["N", "4c", 0.2386, 0.2845, 0.2203], ["H", "4c", 0.052, 0.243, 0.6153], ["H", "4c", 0.0683, 0.7403, 0.4991], ["H", "4c", 0.0971, 0.4721, 0.7322], ["H", "4c", 0.1215, 0.1871, 0.6368], ["H", "4c", 0.137, 0.7236, 0.3293], ["H", "4c", 0.1584, 0.3741, 0.3996], ["H", "4c", 0.199, 0.273, 0.1467], ["H", "4c", 0.2302, 0.161, 0.875], ["H", "4c", 0.2385, 0.9171, 0.3795]], "relaxed_in": "r²SCAN+rVV10", "starting_structure": "a measured one from the Crystallography Open Database"}, "values": {"has_imaginary_modes": null, "highest_frequency_cm-1": 3499, "optical_frequencies_at_gamma_cm-1": [45, 49, 58, 61, 71, 76, 82, 89, 92, 93, 95, 102, 103, 110, 116, 125, 132, 134, 142, 145, 157, 163, 166, 169, 179, 183, 186, 201, 210, 210, 226, 232, 246, 252, 321, 332, 349, 351, 372, 377, 441, 448, 500, 514, 533, 536, 630, 634, 663, 666, 686, 689, 715, 715, 721, 722, 737, 739, 784, 794, 805, 810, 817, 818, 822, 828, 853, 862, 865, 882, 943, 943, 954, 954, 984, 986, 1012, 1016, 1072, 1072, 1094, 1094, 1098, 1099, 1136, 1138, 1151, 1156, 1172, 1172, 1230, 1233, 1263, 1266, 1281, 1284, 1308, 1310, 1334, 1335, 1339, 1340, 1354, 1357, 1376, 1377, 1423, 1424, 1431, 1448, 1460, 1461, 1476, 1477, 1511, 1517, 1543, 1554, 1588, 1591, 1596, 1617, 1658, 1669, 1693, 1694, 2645, 2660, 3026, 3026, 3046, 3046, 3080, 3080, 3169, 3169, 3266, 3267, 3270, 3271, 3272, 3274, 3488, 3491], "highest_longitudinal_frequency_at_gamma_cm-1": 3499, "frequencies_at_zone_boundary_cm-1": {"q = (1, 0, 0)": [24, 31, 36, 42, 52, 56, 64, 74, 76, 86, 87, 90, 90, 92, 97, 99, 108, 110, 125, 133, 134, 146, 147, 162, 165, 169, 172, 177, 182, 188, 204, 208, 211, 230, 232, 252, 254, 324, 331, 349, 358, 374, 376, 442, 447, 500, 515, 533, 536, 630, 634, 664, 666, 687, 689, 715, 715, 721, 722, 737, 739, 784, 795, 805, 811, 815, 820, 822, 828, 853, 863, 864, 882, 943, 943, 954, 954, 983, 989, 1012, 1017, 1072, 1073, 1094, 1095, 1098, 1100, 1136, 1139, 1150, 1157, 1172, 1173, 1231, 1233, 1264, 1264, 1282, 1283, 1307, 1311, 1335, 1338, 1339, 1340, 1354, 1358, 1376, 1378, 1425, 1425, 1442, 1447, 1460, 1461, 1477, 1487, 1513, 1517, 1544, 1554, 1588, 1593, 1595, 1618, 1658, 1671, 1694, 1694, 2659, 2665, 3026, 3026, 3046, 3046, 3080, 3080, 3169, 3170, 3266, 3267, 3271, 3272, 3274, 3278, 3488, 3498], "q = (1, 0, 1/2)": [30, 30, 44, 51, 52, 58, 62, 65, 71, 79, 84, 85, 98, 100, 102, 104, 109, 110, 119, 134, 135, 140, 147, 154, 164, 164, 170, 178, 184, 194, 201, 214, 214, 230, 231, 251, 252, 326, 332, 346, 353, 376, 379, 442, 447, 500, 512, 534, 540, 632, 636, 665, 666, 687, 689, 715, 715, 720, 722, 737, 739, 788, 798, 801, 813, 815, 818, 824, 827, 855, 863, 867, 880, 942, 945, 953, 955, 983, 987, 1014, 1014, 1072, 1072, 1094, 1094, 1098, 1100, 1136, 1139, 1152, 1155, 1172, 1173, 1230, 1233, 1264, 1266, 1281, 1284, 1308, 1310, 1336, 1337, 1342, 1342, 1354, 1359, 1376, 1378, 1422, 1425, 1437, 1440, 1459, 1462, 1477, 1478, 1512, 1513, 1555, 1560, 1592, 1595, 1603, 1609, 1658, 1670, 1693, 1694, 2651, 2653, 3026, 3026, 3046, 3046, 3080, 3080, 3172, 3179, 3266, 3267, 3271, 3271, 3272, 3273, 3488, 3492], "q = (1/2, 1/2, 0)": [40, 44, 53, 61, 63, 63, 67, 73, 78, 84, 86, 94, 97, 101, 104, 112, 114, 120, 125, 129, 140, 145, 148, 156, 163, 168, 169, 171, 177, 183, 186, 194, 206, 219, 228, 246, 248, 311, 316, 347, 351, 359, 362, 450, 455, 500, 509, 529, 531, 647, 648, 664, 666, 688, 690, 715, 715, 718, 718, 737, 740, 786, 787, 805, 806, 817, 817, 824, 824, 863, 864, 872, 872, 938, 939, 953, 953, 982, 986, 1016, 1017, 1072, 1072, 1094, 1095, 1099, 1099, 1141, 1142, 1157, 1159, 1175, 1177, 1233, 1233, 1266, 1268, 1283, 1285, 1309, 1311, 1334, 1334, 1342, 1343, 1359, 1361, 1375, 1376, 1421, 1427, 1446, 1447, 1464, 1465, 1475, 1478, 1512, 1512, 1549, 1561, 1593, 1593, 1609, 1634, 1661, 1668, 1685, 1688, 2654, 2661, 3027, 3027, 3045, 3046, 3080, 3080, 3170, 3171, 3265, 3268, 3268, 3270, 3270, 3271, 3484, 3484], "q = (0, 0, 1/2)": [40, 41, 50, 51, 52, 56, 63, 64, 74, 79, 84, 86, 89, 95, 102, 104, 105, 119, 121, 127, 137, 139, 143, 156, 162, 163, 171, 183, 183, 194, 202, 207, 216, 230, 234, 247, 258, 324, 331, 347, 353, 376, 377, 443, 446, 500, 513, 534, 539, 632, 636, 665, 666, 687, 688, 715, 715, 720, 722, 737, 739, 788, 798, 801, 812, 817, 817, 823, 826, 855, 864, 866, 880, 943, 945, 953, 955, 983, 987, 1013, 1015, 1072, 1072, 1093, 1097, 1098, 1098, 1135, 1140, 1153, 1153, 1172, 1174, 1230, 1233, 1264, 1266, 1281, 1285, 1309, 1309, 1332, 1339, 1340, 1349, 1356, 1359, 1377, 1378, 1425, 1426, 1433, 1440, 1460, 1462, 1476, 1479, 1512, 1513, 1555, 1560, 1591, 1595, 1603, 1609, 1657, 1671, 1693, 1694, 2646, 2656, 3026, 3026, 3046, 3046, 3080, 3080, 3175, 3175, 3266, 3267, 3270, 3271, 3273, 3273, 3489, 3492], "q = (1/2, 1/2, 1/2)": [49, 53, 54, 60, 64, 66, 70, 70, 79, 81, 83, 90, 93, 95, 99, 111, 115, 119, 127, 136, 139, 143, 151, 159, 163, 169, 170, 171, 178, 179, 191, 195, 199, 221, 224, 245, 246, 311, 315, 346, 352, 360, 361, 452, 454, 499, 509, 530, 531, 648, 648, 665, 666, 688, 689, 715, 715, 719, 719, 737, 740, 786, 786, 805, 806, 816, 818, 825, 825, 862, 863, 870, 871, 938, 939, 953, 953, 982, 986, 1015, 1016, 1072, 1072, 1094, 1094, 1100, 1100, 1141, 1142, 1157, 1159, 1175, 1177, 1233, 1234, 1266, 1268, 1284, 1285, 1309, 1311, 1335, 1335, 1339, 1340, 1360, 1364, 1375, 1376, 1422, 1427, 1446, 1446, 1462, 1463, 1476, 1478, 1512, 1512, 1552, 1560, 1593, 1593, 1618, 1624, 1661, 1667, 1687, 1687, 2654, 2659, 3027, 3027, 3045, 3046, 3080, 3080, 3171, 3171, 3265, 3268, 3268, 3270, 3270, 3271, 3484, 3484]}, "dispersion_cm-1": {"(ζ, 0, 0)": {"ζ = 0": [0, 0, 0, 46, 49, 58, 62, 71, 76, 82, 89, 92, 93, 95, 102, 103, 110, "…", 3272, 3274, 3278, 3488, 3498], "ζ = 1/2*": [15, 18, 37, 43, 49, 51, 63, 72, 76, 83, 88, 90, 92, 96, 99, "…", 3272, 3274, 3278, 3488, 3498], "ζ = 1": [24, 31, 36, 42, 52, 56, 64, 74, 76, 86, 87, 90, 90, 92, 97, "…", 3272, 3274, 3278, 3488, 3498]}, "(0, ζ, 0)": {"ζ = 0": [0, 0, 0, 45, 51, 58, 61, 75, 76, 82, 89, 93, 94, 96, 103, 103, 110, "…", 3271, 3273, 3274, 3489, 3491], "ζ = 1/2*": [40, 45, 51, 61, 63, 64, 67, 73, 76, 86, 87, 91, 98, 100, 106, "…", 3270, 3270, 3271, 3484, 3484], "ζ = 1": [24, 31, 36, 42, 52, 56, 64, 74, 76, 86, 87, 90, 90, 92, 97, "…", 3272, 3274, 3278, 3488, 3498]}, "(0, 0, ζ)": {"ζ = 0": [0, 0, 0, 46, 49, 58, 61, 71, 76, 82, 91, 92, 93, 95, 102, 103, 112, "…", 3271, 3272, 3274, 3488, 3494], "ζ = 1/4*": [24, 27, 40, 48, 49, 59, 68, 69, 70, 75, 83, 93, 95, 98, 98, "…", 3271, 3272, 3274, 3489, 3493], "ζ = 1/2": [40, 41, 50, 51, 52, 56, 63, 64, 75, 79, 84, 86, 89, 95, 102, "…", 3271, 3273, 3273, 3489, 3492]}}, "density_of_states": {"bin_width_cm-1": 200, "percent_of_modes": [21, 8, 4, 10, 11, 10, 11, 10, 4, 0, 0, 0, 0, 1, 0, 5, 4, 1]}, "mean_frequency_cm-1": 1074, "mean_frequency_by_element_cm-1": {"Ba": 101, "C": 895, "O": 461, "N": 788, "H": 1714}, "debye_temperature_of_the_mean_frequency_K": 2060, "widest_gap_cm-1": 951, "branch_groups": [{"branches": 37, "range_cm-1": [0, 258], "kinetic_energy_percent": {"O": 46, "C": 21, "N": 20}}, {"branches": 2, "range_cm-1": [311, 333], "kinetic_energy_percent": {"C": 48, "N": 30, "H": 19}}, {"branches": 4, "range_cm-1": [345, 383], "kinetic_energy_percent": {"N": 29, "C": 25, "H": 25, "O": 21}}, {"branches": 2, "range_cm-1": [441, 455], "kinetic_energy_percent": {"C": 40, "H": 29, "N": 16, "O": 15}}, {"branches": 1, "range_cm-1": [499, 501], "kinetic_energy_percent": {"H": 82}}, {"branches": 1, "range_cm-1": [509, 516], "kinetic_energy_percent": {"H": 85}}, {"branches": 2, "range_cm-1": [529, 540], "kinetic_energy_percent": {"O": 38, "N": 28, "C": 18, "H": 16}}, {"branches": 2, "range_cm-1": [630, 648], "kinetic_energy_percent": {"C": 47, "N": 31, "H": 19}}, {"branches": 2, "range_cm-1": [662, 668], "kinetic_energy_percent": {"C": 47, "N": 22, "H": 17, "O": 14}}, {"branches": 2, "range_cm-1": [686, 690], "kinetic_energy_percent": {"C": 53, "O": 19, "H": 14, "N": 14}}, {"branches": 4, "range_cm-1": [715, 722], "kinetic_energy_percent": {"O": 49, "C": 32}}, {"branches": 2, "range_cm-1": [737, 740], "kinetic_energy_percent": {"O": 91}}, {"branches": 8, "range_cm-1": [784, 830], "kinetic_energy_percent": {"H": 42, "C": 23, "N": 21, "O": 13}}, {"branches": 4, "range_cm-1": [853, 882], "kinetic_energy_percent": {"H": 56, "C": 31, "N": 11}}, {"branches": 2, "range_cm-1": [938, 945], "kinetic_energy_percent": {"C": 48, "O": 26, "H": 24}}, {"branches": 2, "range_cm-1": [953, 955], "kinetic_energy_percent": {"N": 48, "C": 34, "H": 18}}, {"branches": 2, "range_cm-1": [982, 989], "kinetic_energy_percent": {"C": 42, "H": 34, "N": 21}}, {"branches": 2, "range_cm-1": [1011, 1018], "kinetic_energy_percent": {"C": 36, "N": 34, "H": 30}}, {"branches": 2, "range_cm-1": [1072, 1073], "kinetic_energy_percent": {"O": 96}}, {"branches": 4, "range_cm-1": [1093, 1100], "kinetic_energy_percent": {"C": 48, "H": 40, "N": 11}}, {"branches": 2, "range_cm-1": [1135, 1142], "kinetic_energy_percent": {"H": 67, "C": 16, "N": 15}}, {"branches": 2, "range_cm-1": [1150, 1160], "kinetic_energy_percent": {"H": 71, "C": 20}}, {"branches": 2, "range_cm-1": [1172, 1177], "kinetic_energy_percent": {"H": 80}}, {"branches": 2, "range_cm-1": [1230, 1234], "kinetic_energy_percent": {"H": 68, "C": 23}}, {"branches": 2, "range_cm-1": [1263, 1268], "kinetic_energy_percent": {"H": 60, "C": 27, "N": 11}}, {"branches": 2, "range_cm-1": [1281, 1285], "kinetic_energy_percent": {"H": 52, "C": 35, "N": 13}}, {"branches": 2, "range_cm-1": [1307, 1311], "kinetic_energy_percent": {"H": 49, "C": 34, "N": 17}}, {"branches": 6, "range_cm-1": [1332, 1364], "kinetic_energy_percent": {"N": 32, "H": 29, "C": 28, "O": 11}}, {"branches": 2, "range_cm-1": [1375, 1378], "kinetic_energy_percent": {"H": 57, "C": 34}}, {"branches": 4, "range_cm-1": [1421, 1449], "kinetic_energy_percent": {"C": 34, "H": 24, "O": 21, "N": 20}}, {"branches": 2, "range_cm-1": [1458, 1465], "kinetic_energy_percent": {"H": 65, "N": 17, "C": 16}}, {"branches": 2, "range_cm-1": [1475, 1487], "kinetic_energy_percent": {"N": 49, "H": 22, "O": 16, "C": 13}}, {"branches": 2, "range_cm-1": [1511, 1517], "kinetic_energy_percent": {"C": 54, "H": 24, "N": 22}}, {"branches": 2, "range_cm-1": [1543, 1561], "kinetic_energy_percent": {"H": 77, "N": 11}}, {"branches": 4, "range_cm-1": [1588, 1634], "kinetic_energy_percent": {"C": 70, "H": 14, "O": 12}}, {"branches": 1, "range_cm-1": [1657, 1661], "kinetic_energy_percent": {"H": 95}}, {"branches": 1, "range_cm-1": [1667, 1671], "kinetic_energy_percent": {"H": 89}}, {"branches": 2, "range_cm-1": [1685, 1694], "kinetic_energy_percent": {"H": 93}}, {"branches": 2, "range_cm-1": [2645, 2684], "kinetic_energy_percent": {"H": 91}}, {"branches": 2, "range_cm-1": [3026, 3027], "kinetic_energy_percent": {"H": 95}}, {"branches": 2, "range_cm-1": [3045, 3046], "kinetic_energy_percent": {"H": 92}}, {"branches": 2, "range_cm-1": [3080, 3080], "kinetic_energy_percent": {"H": 91}}, {"branches": 2, "range_cm-1": [3169, 3180], "kinetic_energy_percent": {"H": 94}}, {"branches": 6, "range_cm-1": [3265, 3279], "kinetic_energy_percent": {"H": 92}}, {"branches": 2, "range_cm-1": [3484, 3499], "kinetic_energy_percent": {"H": 92}}], "zero_point_energy_meV_per_atom": 199.7, "vibrational_free_energy_meV_per_atom": {"50 K": 199, "100 K": 198, "200 K": 191, "298 K": 181, "600 K": 130, "1000 K": 24}, "vibrational_entropy_J_per_K_mol_atoms": {"50 K": 1.5, "100 K": 4.1, "200 K": 8.3, "298 K": 11.8, "600 K": 20.7, "1000 K": 29.8}, "isochoric_heat_capacity_J_per_K_mol_atoms": {"50 K": 2.6, "100 K": 4.9, "200 K": 7.4, "298 K": 9.8, "600 K": 15.8, "1000 K": 19.7}, "isochoric_specific_heat_at_298_K_J_per_g_K": 0.843, "mean_on_site_force_constant_N_per_m": {"Ba": 106, "C": 828, "O": 385, "N": 837, "H": 236}, "rms_displacement_along_one_axis_at_298_K_Å": null, "rms_displacement_along_one_axis_at_0_K_Å": null, "rms_displacement_by_axis_at_298_K_Å": null}, "ground_state": {"method": "r²SCAN+rVV10", "program": "dft", "energy_above_hull_meV_per_atom": 292, "magnetic_order": "none"}, "notes_on_the_results": {"notes": ["The zone's boundary is listed only where a wave doubles the cell. The softest mode there has 37% of its kinetic energy on Ba, 36% on O, 13% on C and 12% on N, and moves the atoms mostly along c.", "A mode at Γ or on the zone's boundary is too soft, beside the calculation's noise, to be sure of its frequency or that it's real, so the displacements are unsettled and may be far off, and the sums at 50 to 200 K are less sure than the rest."]}, "run_times": {"this_property": ["r²SCAN+rVV10 single point, 665 runs: from 12 s (49 atoms, 48 k-points) to 64 s (98 atoms, 24 k-points) on 16 vCPUs (Intel Xeon), summing to 6.1 h.", "r²SCAN DFPT permittivity and Born charges with their ground state (49 atoms, 25 k-points, further k-points of its own for the field's response): 35 s on 16 vCPUs (Intel Xeon).", "phonopy, phonon spectrum and thermal properties from given force constants (49 atoms): 72 s on 4 vCPUs (Intel Xeon).", "phonopy, phonon density of states from given force constants (49 atoms): 22 s on 4 vCPUs (Intel Xeon).", "phonopy, phonon dispersion from given force constants (49 atoms): 3 s on 4 vCPUs (AMD EPYC).", "Together these used 99 vCPU-hours."]}}